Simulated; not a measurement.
{"material": "amorphous Si₂₅Ge₂₃Te₅₂", "family": "selector and phase-change alloys", "design": {"base": "Te", "second": "Ge", "second_percent": 23, "third": "Si", "third_percent": 25, "fourth": null, "fourth_percent": 0}, "nominal_atomic_percent": {"Ge": 23.0, "Si": 25.0, "Te": 52.0}, "method": "One cell of this glass, which learned potentials quenched from the melt and DFT then relaxed. One cell's values scatter about the glass's. The melts were cooled under a load, which was chosen to bring six trial glasses near their measured densities. So fast a quench leaves more disorder than a real glass has, and the composition may really crystallise or unmix. VASP then calculated the cells in r²SCAN+rVV10 at one k-point, without spin. A cell counts as relaxed if no force is over 0.15 eV/Å. A learned potential proposes how the ions follow a strain or a field, and directions in which it slides are pinned. That can leave one cell's modulus a fifth too high. The moduli are Voigt's averages, an upper bound. Neighbours are counted within 0.4 Å of the sum of their covalent radii but not across four-membered rings, and their means are over the atoms. The mean bond length averages each kind of bond's median. The formation energy is from the elements' crystals and molecules, whose runs had their own cutoff and k-meshes, with no correction. The electrons' responses are plain r²SCAN's. The spectrum is of independent electrons on a finer mesh, with the empty bands raised by HSE06's shift. Tauc's line is fitted where α is 100,000 to 400,000 per cm. The index is at 1550 nm, from that spectrum alone. The index leaves out the defects' absorption, below the Tauc gap or under 0.25 eV in r²SCAN. A nearly gapless cell's index can be a fifth from the others'.", "check_against_measurements": {"summary": "Against measurements on chalcogenide films and glasses, this method's mean error, and its root-mean-square error in a change, were: density 3% low and 4% (32 cases, and 1 with no value); Young's modulus 14% low and 20% (32 cases); index 7% high and 11% (18 cases); dielectric constant κ 4% high and 24% (8 cases, and 2 with no value); Tauc gap 22% low and 29% (27 cases). Over amorphous materials of all sorts, they were 1% high and 2% for 50 bond lengths, and 1% high and 13% for 53 coordination numbers. Between like materials the Tauc gap did no better than predicting no change. There were too few cases to judge dielectric constant κ. No formation energy or thermal conductivity was compared.", "properties": {"density": {"bar": "met", "least_change_taken_as_resolved": "10%"}, "Young's modulus": {"bar": "missed, with an error in a change of 20%, against a bar of 13% and 44% for predicting no change", "least_change_taken_as_resolved": "22%"}, "refractive index": {"bar": "missed, with an error in a change of 11%, against a bar of 3.5% and 22% for predicting no change", "least_change_taken_as_resolved": "13%"}, "mean bond length": {"bar": "missed, with an error in a change of 2.7% among films, against a bar of 2% and 22% for predicting no change", "least_change_taken_as_resolved": "4%"}, "mean coordination number": {"bar": "missed, with an error in a change of 13% (15% among films), against a bar of 10% and 69% for predicting no change", "least_change_taken_as_resolved": "17%"}}, "failed": {"Tauc gap, between like materials": "an error in a change of 29%, against a bar of 9% and 24% for predicting no change"}}, "atoms_in_the_cell": {"Ge": 23, "Si": 25, "Te": 52}, "density_g_per_cm3": 4.629, "youngs_modulus_gpa": 22.266, "mean_coordination": 3.02, "mean_bond_length_angstrom": 2.597, "formation_energy_ev_per_atom": 0.063, "static_dielectric_constant": 16.419, "refractive_index": 3.638, "tauc_gap_ev": 0.841, "bulk_modulus_gpa": 16.548, "shear_modulus_gpa": 8.727, "electronic_dielectric_constant": 10.935, "hse06_gap_between_levels_at_gamma_ev": 0.863, "failures": [], "structure_from_the_learned_potential": {"cubic_cell_side_angstrom": 14.799, "positions_angstrom": {"Ge": [[0.478, 12.226, 10.236], [8.283, 0.489, 6.303], [0.703, 0.872, 8.86], [0.458, 13.222, 14.383], [3.439, 3.386, 3.785], [1.165, 2.904, 10.384], [9.103, 5.067, 0.717], [7.981, 12.441, 0.357], [10.31, 8.351, 7.241], [13.458, 5.527, 4.363], [4.638, 5.561, 3.493], [7.053, 5.317, 2.429], [7.034, 7.101, 9.072], [8.544, 7.077, 5.863], [5.52, 2.444, 7.852], [13.572, 12.331, 3.254], [0.987, 6.355, 5.054], [4.054, 8.284, 5.801], [5.881, 13.016, 8.08], [5.227, 0.073, 2.914], [6.659, 1.027, 1.182], [6.245, 3.477, 0.667], [10.398, 4.715, 9.731]], "Si": [[7.386, 9.127, 2.443], [11.438, 2.107, 7.757], [11.798, 13.592, 0.586], [13.794, 7.255, 1.21], [6.539, 4.843, 11.689], [13.402, 9.706, 7.511], [9.627, 8.507, 2.04], [13.958, 8.239, 12.3], [2.687, 1.533, 13.508], [4.478, 3.745, 11.894], [4.561, 13.052, 13.88], [14.145, 10.131, 9.691], [4.907, 1.664, 4.646], [13.787, 2.336, 7.647], [2.672, 14.258, 14.649], [2.08, 12.853, 3.522], [2.981, 14.601, 2.174], [9.747, 13.41, 1.609], [12.088, 6.243, 14.731], [7.248, 12.341, 11.508], [6.605, 11.294, 1.903], [14.064, 14.788, 12.815], [5.889, 12.687, 3.71], [11.366, 10.096, 2.244], [6.631, 14.164, 14.254]], "Te": [[0.471, 8.555, 14.43], [3.762, 0.665, 6.597], [9.521, 7.884, 9.701], [0.886, 8.276, 10.488], [0.09, 5.14, 1.992], [7.031, 9.099, 4.939], [0.28, 2.423, 13.025], [4.131, 1.27, 11.424], [7.863, 11.5, 9.259], [2.816, 4.995, 10.542], [0.313, 13.389, 5.256], [11.244, 10.883, 7.074], [7.274, 0.513, 8.753], [7.837, 14.755, 12.137], [13.292, 8.685, 3.272], [9.971, 6.559, 3.607], [1.737, 2.0, 2.36], [7.077, 2.773, 5.467], [3.754, 3.774, 14.399], [2.192, 13.41, 8.675], [13.596, 14.331, 10.271], [14.166, 4.351, 9.113], [9.042, 0.951, 2.309], [7.616, 4.367, 9.442], [11.568, 0.079, 13.256], [6.172, 7.446, 0.991], [8.008, 3.59, 13.397], [8.494, 10.88, 13.156], [12.266, 11.119, 0.117], [2.134, 4.102, 6.002], [12.912, 5.932, 12.388], [4.864, 5.647, 6.169], [0.948, 11.333, 1.916], [1.629, 7.724, 7.211], [10.502, 4.338, 7.013], [12.33, 9.991, 11.43], [9.828, 7.505, 14.436], [10.769, 1.882, 10.127], [6.173, 7.275, 11.733], [12.742, 7.273, 7.291], [13.351, 14.772, 2.119], [4.714, 12.157, 11.522], [14.327, 2.845, 5.213], [3.892, 11.657, 4.865], [4.439, 11.021, 0.633], [1.364, 11.52, 12.563], [10.89, 0.295, 6.092], [2.768, 7.53, 3.445], [11.491, 3.961, 0.782], [0.754, 10.353, 6.267], [10.146, 11.883, 3.618], [7.487, 12.804, 5.731]]}}, "structure_relaxed_by_dft": {"cubic_cell_side_angstrom": 14.784, "positions_angstrom": {"Ge": [[0.378, 12.336, 10.266], [8.331, 0.314, 5.837], [0.521, 0.938, 8.852], [0.368, 13.293, 14.509], [3.567, 3.389, 3.853], [1.153, 2.986, 10.303], [9.105, 5.104, 0.661], [7.931, 12.379, 0.311], [10.206, 8.45, 7.145], [13.493, 5.376, 4.371], [4.754, 5.618, 3.762], [7.043, 5.313, 2.483], [6.956, 7.137, 8.98], [8.508, 6.941, 5.779], [5.798, 2.389, 7.851], [13.569, 12.326, 3.409], [1.02, 6.238, 5.173], [3.914, 8.284, 6.07], [5.872, 13.076, 7.921], [5.337, 0.025, 2.968], [6.644, 0.95, 1.136], [6.21, 3.4, 0.698], [10.514, 4.913, 9.614]], "Si": [[7.286, 9.004, 2.285], [11.408, 2.057, 7.784], [11.791, 13.585, 0.662], [13.775, 7.288, 1.235], [6.574, 4.754, 11.591], [13.348, 9.842, 7.502], [9.57, 8.479, 1.959], [13.915, 8.305, 12.331], [2.671, 1.529, 13.475], [4.506, 3.668, 11.761], [4.496, 13.046, 13.908], [14.084, 10.211, 9.684], [5.106, 1.718, 4.643], [13.712, 2.497, 7.602], [2.633, 14.283, 14.701], [2.132, 12.853, 3.556], [3.058, 14.61, 2.229], [9.698, 13.361, 1.588], [12.119, 6.224, 14.715], [7.121, 12.219, 11.457], [6.553, 11.225, 1.876], [14.067, 0.066, 12.841], [5.974, 12.578, 3.754], [11.295, 10.061, 2.222], [6.604, 14.111, 14.162]], "Te": [[0.498, 8.542, 14.441], [3.967, 0.604, 6.55], [9.453, 7.874, 9.627], [0.877, 8.401, 10.552], [0.184, 5.233, 2.029], [6.766, 8.693, 4.726], [0.305, 2.543, 12.915], [4.054, 1.21, 11.346], [7.599, 11.274, 9.216], [2.905, 4.964, 10.347], [0.39, 13.414, 5.346], [11.166, 11.013, 7.149], [7.573, 0.393, 8.463], [7.75, 14.645, 11.989], [13.175, 8.661, 3.307], [9.963, 6.524, 3.517], [1.888, 2.086, 2.341], [7.134, 3.049, 5.444], [3.757, 3.787, 14.266], [2.142, 13.667, 8.804], [13.45, 14.403, 10.305], [14.158, 4.494, 9.075], [9.052, 0.937, 2.266], [7.689, 4.404, 9.334], [11.558, 0.131, 13.341], [6.147, 7.285, 0.811], [7.959, 3.519, 13.382], [8.476, 10.818, 13.102], [12.279, 11.118, 0.163], [2.243, 4.009, 6.128], [12.931, 5.973, 12.354], [4.737, 5.649, 6.466], [0.94, 11.288, 2.037], [1.5, 7.721, 7.298], [10.595, 4.312, 6.917], [12.249, 10.006, 11.401], [9.894, 7.522, 14.335], [10.809, 2.068, 10.196], [6.067, 7.175, 11.64], [12.662, 7.422, 7.258], [13.275, 14.784, 2.252], [4.593, 12.011, 11.605], [14.374, 2.763, 5.163], [3.934, 11.615, 4.858], [4.348, 11.016, 0.678], [1.184, 11.6, 12.601], [11.046, 0.156, 6.219], [2.84, 7.512, 3.607], [11.512, 3.921, 0.683], [0.757, 10.457, 6.293], [10.098, 11.827, 3.618], [7.487, 12.344, 5.793]]}}, "run_times": ["melt and quench on a learned NEP in LAMMPS, and an anneal on PET-MAD-S 1.6, 6 runs (100 atoms): 1,229 to 1,580 s each on 4 vCPUs (AMD EPYC).", "r²SCAN+rVV10 relaxation in VASP, 6 runs (100 atoms): 597 to 1,730 s each on 16 vCPUs (AMD EPYC).", "r²SCAN response to a field in VASP, 3 runs (100 atoms): 1,087 to 6,137 s each on 16 vCPUs (AMD EPYC, Intel Xeon).", "r²SCAN+rVV10 force constants in VASP, 3 runs (100 atoms): 604 to 1,186 s each on 16 vCPUs (AMD EPYC).", "r²SCAN+rVV10 elastic constants in VASP, 6 runs (100 atoms): 767 to 1,756 s each on 16 vCPUs (AMD EPYC, Intel Xeon).", "HSE06 levels in VASP, 4 runs (100 atoms): 194 to 283 s each on 16 vCPUs (AMD EPYC).", "r²SCAN optical spectrum in VASP, 4 runs (100 atoms): 421 to 992 s each on 16 vCPUs (AMD EPYC, Intel Xeon).", "r²SCAN response to a field in VASP, with no result: 125 s on 16 vCPUs (AMD EPYC)."]}